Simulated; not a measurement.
{"series": "Ions by the loss of OMe from Mg(OMe)X, in the gas", "what_changes": "the ligand X", "about": "These values are gathered from the members' own records, and the series may have further members that aren't given here. A pair of members is compared in the methods that have both. The methods disagree on it if two put it in opposite orders, each by more than any stated margin, and it's otherwise too close to tell if one is within that margin. Signs are counted likewise. A percentage is null where the mean size is within the margin. Agreement between methods doesn't show that they're right.", "quantities": [{"quantity": "the threshold at 0 K of dissociative attachment, with the electron on what is lost, in eV", "methods_and_checks": ["A threshold is the least energy that an electron has to bring for the parts at rest, with no barrier or resonance calculated, and a negative one means that the step gives out energy. Single points in PySCF, in a triple-zeta basis with diffuse functions (quadruple zeta for CCSD(T)), on ωB97X-D3(BJ) structures, with a shared spin–orbit shift and, unless the value is vertical, zero-point energy. A member may never have been made. Each ion has the lowest form that any start reached. Other isomers weren't searched for, and may lie lower. Thresholds of attachment aren't checked against measurements."], "members": [{"member": "e⁻ + MgH(OMe) → MgH + OCH3⁻ (X = H)", "ωB97M-V": 2.7, "PBE0-D3(BJ)": 2.48, "r²SCAN-D4": 2.48, "B2GP-PLYP-D3(BJ)": 2.68, "CCSD(T)": 2.73}, {"member": "e⁻ + MgCl(OMe) → MgCl + OCH3⁻ (X = Cl)", "ωB97M-V": 2.57, "PBE0-D3(BJ)": 2.36, "r²SCAN-D4": 2.37, "B2GP-PLYP-D3(BJ)": 2.53, "CCSD(T)": 2.62}, {"member": "e⁻ + Mg(OH)(OMe) → Mg(OH) + OCH3⁻ (X = OH, hydroxo)", "ωB97M-V": 2.6, "PBE0-D3(BJ)": 2.38, "r²SCAN-D4": 2.38, "B2GP-PLYP-D3(BJ)": 2.55, "CCSD(T)": 2.62}, {"member": "e⁻ + Mg(OMe)2 → Mg(OMe) + OCH3⁻ (X = OMe, methoxo)", "ωB97M-V": 2.6, "PBE0-D3(BJ)": 2.37, "r²SCAN-D4": 2.36, "B2GP-PLYP-D3(BJ)": 2.54, "CCSD(T)": 2.63}], "agreement": {"margin": 0.05, "all methods": {"on_each_member's_sign": {"agree": 4, "disagree": 0}, "on_each_pair's_order": {"agree": 3, "disagree": 0, "too_close_to_tell": 3}}, "PBE0-D3(BJ) against ωB97M-V": {"on_each_member's_sign": {"agree": 4, "disagree": 0}, "on_each_pair's_order": {"agree": 3, "disagree": 0, "too_close_to_tell": 3}, "mean_difference": -0.22, "mean_absolute_difference_as_percent_of_the_mean_size": 8.4, "mean_absolute_difference_in_changes_between_members_as_percent_of_their_mean_size": 15.4}, "r²SCAN-D4 against ωB97M-V": {"on_each_member's_sign": {"agree": 4, "disagree": 0}, "on_each_pair's_order": {"agree": 3, "disagree": 0, "too_close_to_tell": 3}, "mean_difference": -0.22, "mean_absolute_difference_as_percent_of_the_mean_size": 8.4, "mean_absolute_difference_in_changes_between_members_as_percent_of_their_mean_size": 30.8}, "B2GP-PLYP-D3(BJ) against ωB97M-V": {"on_each_member's_sign": {"agree": 4, "disagree": 0}, "on_each_pair's_order": {"agree": 3, "disagree": 0, "too_close_to_tell": 3}, "mean_difference": -0.0425, "mean_absolute_difference_as_percent_of_the_mean_size": 1.6, "mean_absolute_difference_in_changes_between_members_as_percent_of_their_mean_size": 33.3}, "CCSD(T) against ωB97M-V": {"on_each_member's_sign": {"agree": 4, "disagree": 0}, "on_each_pair's_order": {"agree": 3, "disagree": 0, "too_close_to_tell": 3}, "mean_difference": 0.0325, "mean_absolute_difference_as_percent_of_the_mean_size": 1.2, "mean_absolute_difference_in_changes_between_members_as_percent_of_their_mean_size": 23.1}}}, {"quantity": "the threshold at 0 K of dissociative ionisation, in eV", "methods_and_checks": ["A threshold is the least energy that an electron has to bring for the parts at rest, with no barrier or resonance calculated, and a negative one means that the step gives out energy. Single points in PySCF, in a triple-zeta basis with diffuse functions (quadruple zeta for CCSD(T)), on ωB97X-D3(BJ) structures, with a shared spin–orbit shift and, unless the value is vertical, zero-point energy. A member may never have been made. Each ion has the lowest form that any start reached. Other isomers weren't searched for, and may lie lower. The check that follows covers only the members that are marked as within it. On 16 measured thresholds of dissociative ionisation (of halomethanes, three hydrides and three carbonyls), ωB97M-V is off by a mean of 0.25 eV (2.1%), which passes the limit of 3% that was set beforehand, as do its trends."], "members": [{"member": "e⁻ + MgH(OMe) → MgH⁺ + OCH3 + 2 e⁻ (X = H)", "ωB97M-V": 11.01, "PBE0-D3(BJ)": 10.92, "r²SCAN-D4": 10.96, "B2GP-PLYP-D3(BJ)": 11.14, "CCSD(T)": 11.19}, {"member": "e⁻ + MgCl(OMe) → MgCl⁺ + OCH3 + 2 e⁻ (X = Cl)", "ωB97M-V": 11.66, "PBE0-D3(BJ)": 11.56, "r²SCAN-D4": 11.55, "B2GP-PLYP-D3(BJ)": 11.78, "CCSD(T)": 11.86}, {"member": "e⁻ + Mg(OH)(OMe) → Mg(OH)⁺ + OCH3 + 2 e⁻ (X = OH, hydroxo)", "ωB97M-V": 11.39, "PBE0-D3(BJ)": 11.3, "r²SCAN-D4": 11.25, "B2GP-PLYP-D3(BJ)": 11.51, "CCSD(T)": 11.55}, {"member": "e⁻ + Mg(OMe)2 → Mg(OMe)⁺ + OCH3 + 2 e⁻ (X = OMe, methoxo)", "ωB97M-V": 11.33, "PBE0-D3(BJ)": 11.24, "r²SCAN-D4": 11.2, "B2GP-PLYP-D3(BJ)": 11.43, "CCSD(T)": 11.49}], "agreement": {"margin": 0.05, "all methods": {"on_each_member's_sign": {"agree": 4, "disagree": 0}, "on_each_pair's_order": {"agree": 5, "disagree": 0, "too_close_to_tell": 1}}, "PBE0-D3(BJ) against ωB97M-V": {"on_each_member's_sign": {"agree": 4, "disagree": 0}, "on_each_pair's_order": {"agree": 6, "disagree": 0}, "mean_difference": -0.0925, "mean_absolute_difference_as_percent_of_the_mean_size": 0.8, "mean_absolute_difference_in_changes_between_members_as_percent_of_their_mean_size": 1.5}, "r²SCAN-D4 against ωB97M-V": {"on_each_member's_sign": {"agree": 4, "disagree": 0}, "on_each_pair's_order": {"agree": 5, "disagree": 0, "too_close_to_tell": 1}, "mean_difference": -0.107, "mean_absolute_difference_as_percent_of_the_mean_size": 0.9, "mean_absolute_difference_in_changes_between_members_as_percent_of_their_mean_size": 14.4}, "B2GP-PLYP-D3(BJ) against ωB97M-V": {"on_each_member's_sign": {"agree": 4, "disagree": 0}, "on_each_pair's_order": {"agree": 6, "disagree": 0}, "mean_difference": 0.117, "mean_absolute_difference_as_percent_of_the_mean_size": 1.0, "mean_absolute_difference_in_changes_between_members_as_percent_of_their_mean_size": 4.5}, "CCSD(T) against ωB97M-V": {"on_each_member's_sign": {"agree": 4, "disagree": 0}, "on_each_pair's_order": {"agree": 6, "disagree": 0}, "mean_difference": 0.175, "mean_absolute_difference_as_percent_of_the_mean_size": 1.5, "mean_absolute_difference_in_changes_between_members_as_percent_of_their_mean_size": 7.0}}}, {"quantity": "the threshold at 0 K of dissociative attachment, with the electron on what remains, in eV", "methods_and_checks": ["A threshold is the least energy that an electron has to bring for the parts at rest, with no barrier or resonance calculated, and a negative one means that the step gives out energy. Single points in PySCF, in a triple-zeta basis with diffuse functions (quadruple zeta for CCSD(T)), on ωB97X-D3(BJ) structures, with a shared spin–orbit shift and, unless the value is vertical, zero-point energy. A member may never have been made. Each ion has the lowest form that any start reached. Other isomers weren't searched for, and may lie lower. Thresholds of attachment aren't checked against measurements."], "members": [{"member": "e⁻ + MgH(OMe) → MgH⁻ + OCH3 (X = H)", "ωB97M-V": 3.32, "PBE0-D3(BJ)": 3.07, "r²SCAN-D4": 3.16, "B2GP-PLYP-D3(BJ)": 3.47, "CCSD(T)": 3.4}, {"member": "e⁻ + MgCl(OMe) → MgCl⁻ + OCH3 (X = Cl)", "ωB97M-V": 2.41, "PBE0-D3(BJ)": 2.23, "r²SCAN-D4": 2.37, "B2GP-PLYP-D3(BJ)": 2.55, "CCSD(T)": 2.57}, {"member": "e⁻ + Mg(OH)(OMe) → Mg(OH)⁻ + OCH3 (X = OH, hydroxo)", "ωB97M-V": 2.87, "PBE0-D3(BJ)": 2.65, "r²SCAN-D4": 2.76, "B2GP-PLYP-D3(BJ)": 3.0, "CCSD(T)": 3.01}, {"member": "e⁻ + Mg(OMe)2 → Mg(OMe)⁻ + OCH3 (X = OMe, methoxo)", "ωB97M-V": 2.8, "PBE0-D3(BJ)": 2.58, "r²SCAN-D4": 2.67, "B2GP-PLYP-D3(BJ)": 2.95, "CCSD(T)": 2.95}], "agreement": {"margin": 0.05, "all methods": {"on_each_member's_sign": {"agree": 4, "disagree": 0}, "on_each_pair's_order": {"agree": 5, "disagree": 0, "too_close_to_tell": 1}}, "PBE0-D3(BJ) against ωB97M-V": {"on_each_member's_sign": {"agree": 4, "disagree": 0}, "on_each_pair's_order": {"agree": 6, "disagree": 0}, "mean_difference": -0.218, "mean_absolute_difference_as_percent_of_the_mean_size": 7.6, "mean_absolute_difference_in_changes_between_members_as_percent_of_their_mean_size": 7.5}, "r²SCAN-D4 against ωB97M-V": {"on_each_member's_sign": {"agree": 4, "disagree": 0}, "on_each_pair's_order": {"agree": 6, "disagree": 0}, "mean_difference": -0.11, "mean_absolute_difference_as_percent_of_the_mean_size": 3.9, "mean_absolute_difference_in_changes_between_members_as_percent_of_their_mean_size": 13.6}, "B2GP-PLYP-D3(BJ) against ωB97M-V": {"on_each_member's_sign": {"agree": 4, "disagree": 0}, "on_each_pair's_order": {"agree": 5, "disagree": 0, "too_close_to_tell": 1}, "mean_difference": 0.143, "mean_absolute_difference_as_percent_of_the_mean_size": 5.0, "mean_absolute_difference_in_changes_between_members_as_percent_of_their_mean_size": 2.5}, "CCSD(T) against ωB97M-V": {"on_each_member's_sign": {"agree": 4, "disagree": 0}, "on_each_pair's_order": {"agree": 6, "disagree": 0}, "mean_difference": 0.132, "mean_absolute_difference_as_percent_of_the_mean_size": 4.6, "mean_absolute_difference_in_changes_between_members_as_percent_of_their_mean_size": 8.9}}}]}